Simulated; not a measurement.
{"formula": "La4Zn2O", "space_group": "I4/mmm", "property": "relaxed structure and formation energy", "method": {"name": "r²SCAN", "program": "dft", "known_error": "On alloys and other crystals with few anions or none in our tests, it missed measured formation enthalpies by 0.05 eV per atom and volumes by 1.5% on average. Its competing phases and elements may have used one too. Put on one zero, their energies agreed within 0.13 meV per atom in nine of ten, but about one magnetic run in fifty ended in another state."}, "notes": ["A learned potential took the relaxation's first steps, and DFT finished it. No distortion of lower symmetry was looked for, except any that an order of spins or orbitals brings, so the crystal may be unstable against one.", "The hull is built from a list of measured and predicted phases of these elements, in the same method. Most of those were relaxed by a learned potential and then loosely by DFT, which in a few left the potential's cell as it was.", "The states at the Fermi level are averaged over about 0.1 eV.", "A label such as La1 counts that element's sites, in the structure's order.", "The formation energy is relative to double hcp La, hcp Zn and O₂ molecules.", "Our list of phases has no other structure of this formula, so none was compared."], "values": {"formation_energy_eV_per_atom": -1.038, "energy_above_hull_meV_per_atom": 40, "cohesive_energy_eV_per_atom": 4.11, "band_gap_eV": 0.0, "states_at_fermi_level_per_eV_per_atom": 0.41, "unenhanced_sommerfeld_coefficient_mJ_per_K2_per_mol_of_atoms": 0.98, "density_g_per_cm3": 6.18, "volume_Å3_per_atom": 26.96, "magnetic_order": "none", "dimensions_of_bonding": 3, "is_polar": false, "nearest_neighbours_Å": {"La–O": 2.53, "La–Zn": 2.9}, "neighbours": {"La1": "2 O at 2.53 Å (180° apart), 4 Zn at 3.08 Å and 8 La (4 at 3.58 and 4 at 3.71 Å)", "La2": "1 O at 2.71 Å, 5 Zn (1 at 2.90 and 4 at 3.70 Å) and 4 La at 3.71 Å", "Zn": "9 La (1 at 2.90, 4 at 3.08 and 4 at 3.70 Å) and 1 Zn at 3.51 Å", "O": "6 La (4 at 2.53 and 2 at 2.71 Å) [OLa₆ octahedron]"}, "lowest_mixture_of_other_formulas": [{"formula": "La2Zn", "space_group": "I4/mmm", "share_of_atoms": 0.571, "formation_energy_eV_per_atom": -0.242, "structure_is_by_analogy": true}, {"formula": "La2O3", "space_group": "P-3m1", "share_of_atoms": 0.238, "formation_energy_eV_per_atom": -3.683, "structure_is_from": "the Materials Project"}, {"formula": "LaZn", "space_group": "Pm-3m", "share_of_atoms": 0.191, "formation_energy_eV_per_atom": -0.329, "structure_is_from": "the Materials Project"}], "energy_above_that_mixture_meV_per_atom": 40}, "structure": {"cell": {"a": 5.061, "c": 14.74}, "sites": [["La", "4c", 0, 0.5, 0], ["La", "4e", 0, 0, 0.1839], ["Zn", "4e", 0, 0, 0.3808], ["O", "2a", 0, 0, 0]], "relaxed_in": "r²SCAN", "before_relaxation": {"source": "a calculated one from the Alexandria database", "space_group": "I4/mmm", "cell": {"a": 5.051, "c": 14.887}, "sites": [["La", "4c", 0, 0.5, 0], ["La", "4e", 0, 0, 0.1807], ["Zn", "4e", 0, 0, 0.3786], ["O", "2a", 0, 0, 0]]}}, "notes_on_the_results": {"notes": ["No lower state came from starting with parallel or opposed spins."]}, "run_times": {"relaxation_and_ground_state": ["The learned potential PET-MAD, first guess at the structure, which DFT may not use (7 atoms): 14 s on 4 vCPUs (AMD EPYC).", "r²SCAN single point, 10 runs: from 10 s (7 atoms, 200 k-points, light settings) to 25 s (14 atoms, 100 k-points, spin-polarised, light settings) on 4 vCPUs (AMD EPYC), summing to 2.8 min.", "r²SCAN single point, 2 runs (14 atoms, 128 k-points, spin-polarised, light settings): 12 to 14 s each on 16 vCPUs (AMD EPYC).", "r²SCAN relaxation (7 atoms, 243 k-points, 5 steps): 20 s on 4 vCPUs (AMD EPYC).", "r²SCAN single point with band energies (7 atoms, 243 k-points, bands at 128 k-points): 23 s on 4 vCPUs (AMD EPYC).", "Together these used 22 vCPU-minutes."]}}